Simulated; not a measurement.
{"formula": "Cs3MgBr5", "space_group": "I4/mcm", "property": "refractive index and optical absorption", "method": {"name": "r²SCAN+rVV10 by independent particles, moved to HSE06's gap, without excitons, local fields, phonons or spin–orbit coupling", "program": "dft", "known_error": "In our tests on 54 crystals with direct gaps over 1.2 eV, it missed the refractive index measured below the gap by 3% on average, while Abbe numbers were about a quarter too high, and absorption near the edge was often only half the measured."}, "notes": ["The onsets rest on HSE06's gap, which is too narrow in such halides, and leave out excitons, which lower a real edge and so take back part of that error. In our tests on five, that gap lay from 1.5 eV under the measured edge of absorption to 0.3 above it.", "The remaining notes are on the crystal's structure and ground state.", "The gap of a halide in r²SCAN+rVV10 is typically 25 to 35% too narrow, by our tests."], "caution": "Some of these results are doubtful; see the notes after them.", "structure": {"cell": {"a": 9.452, "c": 15.511}, "sites": [["Cs", "4a", 0, 0, 0.25], ["Cs", "8h", 0.1567, 0.6567, 0], ["Mg", "4b", 0, 0.5, 0.25], ["Br", "4c", 0, 0, 0], ["Br", "16l", 0.1485, 0.6485, 0.3456]], "relaxed_in": "r²SCAN+rVV10", "starting_structure": "a calculated one from the Alexandria database"}, "values": {"refractive_index_at_long_wavelengths": 1.69, "electronic_permittivity": 2.86, "refractive_index_at_589_nm": 1.72, "birefringence_at_long_wavelengths": 0.002, "birefringence_at_589_nm": 0.003, "abbe_number": 38, "onset_of_direct_absorption_at_1_per_μm_eV": 5.31, "onset_above_band_gap_eV": 0.14, "onset_of_direct_absorption_at_10_per_μm_eV": 6.5, "direct_absorption_at_589_nm_per_μm": 0, "efficiency_of_an_ideal_solar_cell_0.5_μm_thick_by_direct_absorption_percent": 0.0}, "ground_state": {"method": "r²SCAN+rVV10", "program": "dft", "energy_above_hull_meV_per_atom": 14, "magnetic_order": "none"}, "notes_on_the_results": {"notes": ["Every transition is moved up by 0.59 eV, which makes the least direct gap 5.19 eV, as in HSE06. The band gap in HSE06 is 5.17 eV, and without phonons nothing is absorbed between the two.", "The transition across r²SCAN+rVV10's least direct gap, at Γ, is allowed: its Kane energy 2|p|²/m is 1.43 eV, as a mean over polarisations (2.1 across c and 0.00 along c). That is summed over the 2 transitions within about 0.03 eV of the lowest.", "The polarisations' onsets lie close together: their spread, from where one reaches 1 per μm to where all do, is 0.04 eV.", "Up to 12 eV, the mean ε₂, smoothed by 0.1 eV, has a peak of 4.6 at 7.8 eV.", "Spin–orbit coupling, which is left out, narrows the least direct gap by 0.15 eV, and may move the onsets by as much."]}, "run_times": {"this_property": ["HSE06 single point with band energies (18 atoms, 2×2×2 k-mesh, bands at 1 k-point): 6 s on 16 vCPUs (AMD EPYC).", "r²SCAN+rVV10 single point with independent-particle optics (18 atoms, 3×3×3 k-mesh, 188 bands, k·p interpolation between the k-points): 1.9 min on 4 vCPUs (Intel Xeon).", "r²SCAN+rVV10 single point with independent-particle optics (18 atoms, 3×3×3 k-mesh, 1 k-point for the optics, 62 empty bands): 56 s on 4 vCPUs (Intel Xeon).", "Together these used 13 vCPU-minutes."]}}